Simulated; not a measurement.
{"formula": "MgV2O6", "space_group": "Amm2", "property": "lattice thermal conductivity", "of": {"temperature_K": 600}, "method": {"name": "the phonons' Boltzmann equation by relaxation times, with three-phonon and isotope scattering, and wave-like tunnelling between branches, on forces from r²SCAN", "program": "The DFT code and phono3py 4.13, with our own scripts for the force constants", "known_error": "In our tests near 300 K, some in PBEsol, crystals that were too anharmonic for this method or had imaginary modes came out at 0.3 to 4 times the measured value."}, "notes": ["The crystal is taken as perfectly ordered, and any mixing of its elements on one kind of site, as in a solid solution, would usually lower the conductivity, and greatly if their masses differ widely.", "An element's sites are numbered in the order in which the structure lists them.", "Wavevectors q are in the reciprocal axes of the conventional cell.", "The remaining notes are on the crystal's structure and ground state.", "In our tests on thirteen oxides of pentavalent V, the gap in r²SCAN was from 13% narrower than the measured one to 30% wider, and more often wider."], "caution": "Some of these results are doubtful; see the notes after them.", "structure": {"cell": {"a": 5.134, "b": 5.42, "c": 9.587}, "sites": [["Mg", "2a", 0, 0, 0], ["V", "2a", 0, 0, 0.3756], ["V", "2b", 0.5, 0, 0.4986], ["O", "2a", 0, 0, 0.205], ["O", "2b", 0.5, 0, 0.6624], ["O", "8f", 0.2426, 0.2228, 0.44]], "relaxed_in": "r²SCAN", "starting_structure": "a calculated one from the Materials Project"}, "values": {"conductivity_W_per_m_K": null}, "ground_state": {"method": "r²SCAN", "program": "dft", "energy_above_hull_meV_per_atom": 81, "magnetic_order": "none"}, "notes_on_the_results": {"notes": ["The conductivity isn't settled, since the fitted force constants give imaginary phonons, among them a long sound wave of 4i cm⁻¹ at q = (1/11, 0, 0) (in the Brillouin zone of Amm2), moving the atoms mostly along c, with 45% of its kinetic energy on V (23% on V1 and 22% on V2), 44% on O (29% on O3) and 11% on Mg, which may be the fit's error or a real instability.", "With the imaginary modes simply left out, phono3py gives 3.8 W/(m K) at 600 K, as a mean over directions, with principal values from 2.9 to 4.9. That is by relaxation times and tunnelling, and without four-phonon scattering. It may be far off, and counts as no value. In our test in DFT, five real crystals with modes of up to 110i cm⁻¹ came out at 0.3 to 1.9 times their measured conductivities.", "A separate calculation of its harmonic spectrum, by frozen waves, found no imaginary mode at its own wavevectors.", "The remaining notes are on the crystal's structure and ground state.", "The crystal lies 81 meV per atom above another structure of this formula, one built by analogy with a form of NiV₂O₆, in space group C2/c.", "Another structure of this formula, a measured one (COD 1522587) in space group C2/m, lies 68 meV per atom below the crystal."]}, "run_times": {"this_property": ["Drawing of randomly displaced supercells: 2 s on 4 vCPUs (AMD EPYC).", "r²SCAN single point, 150 runs: from 8 s (27 atoms, 2×2×2 k-mesh) to 26 s (45 atoms, 9 k-points) on 4 vCPUs (AMD EPYC), summing to 41 min.", "r²SCAN single point, 12 runs (45 atoms, 12 k-points): 9 to 13 s each on 16 vCPUs (AMD EPYC), summing to 2.3 min.", "r²SCAN DFPT permittivity and Born charges with their ground state (9 atoms, 120 k-points, further k-points of its own for the field's response): 10 s on 16 vCPUs (AMD EPYC).", "phono3py, harmonic phonons, after a fit of force constants to given forces (9 atoms, 1,210 q-points): 51 s on 16 vCPUs (AMD EPYC).", "phono3py, phonon Boltzmann transport by relaxation times with three-phonon scattering, after a fit of force constants to given forces (9 atoms, 1,210 q-points): 3.2 min on 16 vCPUs (AMD EPYC).", "Together these used 4.4 vCPU-hours."]}}